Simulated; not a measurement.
{"formula": "HfFeB3", "space_group": "Cmcm", "property": "altermagnetism and spin splitting", "method": {"name": "r²SCAN", "program": "dft", "known_error": "Its classing of a given order agreed with a second analysis for all 137 antiferromagnets in our tests, so it is as sure as the calculated order and structure."}, "notes": ["The values leave out spin–orbit coupling.", "The remaining notes are on the crystal's structure and ground state.", "r²SCAN puts the magnetic metals Cr, Fe and Co too low in energy beside many of their compounds, so one that has been made can seem unstable, most of all where that element is among its competing phases.", "r²SCAN can give a metal moments that are too large, or that the real one lacks, and can choose the wrong order."], "caution": "The crystal's structure or ground state is in some doubt; see the notes after the results.", "values": {"is_altermagnet": false, "largest_spin_moment_within_a_sphere_μB": 2.14}, "structure": {"cell": {"a": 3.358, "b": 18.104, "c": 3.071}, "sites": [["Hf", "4c", 0, 0.0761, 0.25], ["Fe", "4c", 0, 0.7943, 0.25], ["B", "4c", 0, 0.3718, 0.25], ["B", "4c", 0, 0.475, 0.25], ["B", "4c", 0, 0.6791, 0.25]], "relaxed_in": "r²SCAN", "starting_structure": "a calculated one from the Alexandria database"}, "ground_state": {"method": "r²SCAN", "program": "dft", "energy_above_hull_meV_per_atom": 102, "magnetic_order": "antiferromagnetic"}, "notes_on_the_results": {"notes": ["In the calculated order, spins are opposed in half of the Fe–Fe pairs at 2.78 Å and in none at 3.07 Å. The real crystal's pattern can be another.", "It isn't an altermagnet, since a translation takes one spin's atoms to the other's, which makes the two spins' bands the same at every k-point. None of the orders that were searched is one.", "The remaining notes are on the crystal's structure and ground state.", "In its magnetic order, a distortion strains the crystal by up to 0.3% and shifts atoms by up to 0.02 Å, which is averaged out in the structure that is given."]}}